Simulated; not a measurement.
{"formula": "Mn4Nb2O9", "space_group": "P-3c1", "property": "relaxed structure and ground state", "method": {"name": "r²SCAN", "program": "dft", "in_general": "The crystal is relaxed with density functional theory in a plane-wave PAW code, using r²SCAN, a meta-GGA functional, with spin. DFT starts from a learned potential's guess (PET-MAD or PET-OMat) where that lies near the starting structure, and from the starting structure too where the guess goes far. A few collinear magnetic orders are tried wherever a moment survives, and the relaxation keeps the starting symmetry unless such an order lowers it. All this is at 0 K, for perfectly ordered crystals, without zero-point energy, spin–orbit coupling, a Hubbard U or long-range dispersion forces."}, "structure": {"cell": {"a": 5.286, "c": 14.292}, "sites": [["Mn", "4d", "1/3", "2/3", 0.0173], ["Mn", "4d", "1/3", "2/3", 0.302], ["Nb", "4c", 0, 0, 0.1421], ["O", "6f", 0.2805, 0, 0.25], ["O", "12g", 0.0254, 0.3379, 0.9146]], "relaxed_in": "r²SCAN", "starting_structure": "a measured one from the Crystallography Open Database", "before_relaxation": {"space_group": "P-3c1", "cell": {"a": 5.329, "c": 14.315}, "sites": [["Mn", "4d", "1/3", "2/3", 0.019], ["Mn", "4d", "1/3", "2/3", 0.3034], ["Nb", "4c", 0, 0, 0.1426], ["O", "6f", 0.276, 0, 0.25], ["O", "12g", 0.028, 0.336, 0.914]]}}, "values": {"volume_Å3_per_atom": 11.53, "density_g_per_cm3": 5.28, "formation_energy_eV_per_atom": -2.434, "cohesive_energy_eV_per_atom": 5.86, "band_gap_eV": 1.98, "least_direct_gap_eV": 1.98, "magnetic_order": "antiferromagnetic", "net_spin_moment_μB_per_formula_unit": 0.0, "largest_atomic_spin_moment_μB": 4.1}, "measured": ["Measured at an unlisted temperature: a = 5.329 Å and c = 14.315 Å (Rohweder and Müller-Buschbaum, Journal of the Less Common Metals, 1988; COD 2002395). The relaxed volume is 1.8% smaller. In the measured cell, the relaxed fractional coordinates put every atom within 0.03 Å of its measured place."], "notes_on_the_results": {"notes": ["Relaxed Mn₄Nb₂O₉: space group P-3c1, 30 atoms in the primitive cell, 11.53 Å³ per atom, 5.28 g/cm³", "Neighbours: Mn1 has 6 O (3 at 2.12 and 3 at 2.24 Å) [MnO₆ octahedron, angles 82 to 101°]. Mn2 has 6 O (3 at 2.06 and 3 at 2.33 Å) [MnO₆ octahedron, uneven bonds, angles 78 to 108°]. Nb has 6 O (3 at 1.90 and 3 at 2.14 Å) [NbO₆ octahedron, uneven bonds, angles 74 to 103°]. O1 has 2 Mn at 2.06 Å and 2 Nb at 2.14 Å. O2 has 1 Nb at 1.90 Å and 3 Mn (1 at 2.12, 1 at 2.24 and 1 at 2.33 Å). The shortest Mn–Mn distance is 3.08 Å, Nb–Nb 3.09 Å and Mn–Nb 3.15 Å.", "Formation energy: −2.434 eV per atom, from antiferromagnetic δ-Mn (space group Im-3m, lower in r²SCAN than its usual form), bcc Nb (space group Im-3m) and O₂ molecules.", "Magnetism: antiferromagnetic, with no net moment. Spins are opposed in all of the Mn1–Mn1 pairs at 3.09 Å and in all of the Mn2–Mn2 pairs at 3.39 Å. The spins form alternating (100) layers, 1.5 to 3.1 Å apart. The moments within atomic spheres, whose radii are about 0.4 of each atom's shortest bond and so grow with it, are Mn1 ±4.10, Mn2 ±4.03 μB.", "This is the lowest state found from 52 collinear starts. On the structure relaxed from parallel spins, rougher runs with fewer k-points give the states these energies in meV per Mn, by the share of pairs that are opposed: this order (none of Mn1–Mn2 at 3.08 Å, all of Mn1–Mn1 at 3.12 Å and all of Mn2–Mn2 at 6.39 Å), −66; half of Mn1–Mn2 at 3.08 Å, all of Mn1–Mn1 at 3.12 Å and all of Mn2–Mn2 at 6.39 Å, −61; half of Mn1–Mn2 at 3.08 Å, all of Mn1–Mn1 at 3.12 Å and none of Mn2–Mn2 at 6.39 Å, −60; all of Mn1–Mn2 at 3.08 Å, all of Mn1–Mn1 at 3.12 Å and all of Mn2–Mn2 at 6.39 Å, −55; parallel, 0. With each relaxed and with the full k-points, this state lies 70 meV per Mn below parallel spins. The list leaves out further states, from −55 up.", "Band gap (r²SCAN): 1.98 eV, direct, at Γ."]}, "run_times": {"this_calculation": ["The learned potential PET-OMat, first guess at the structure, which DFT may not use (30 atoms): 15 s on 4 vCPUs (Intel Xeon).", "r²SCAN single point, 11 runs (30 atoms, 36 k-points, spin-polarised): from 13 s to 35 s (both of those: light settings) on 4 vCPUs, summing to 4.3 min.", "r²SCAN single point, 44 runs (spin-polarised): from 4 s (30 atoms, 36 k-points, light settings) to 24 s (60 atoms, 18 k-points, light settings) on 16 vCPUs, summing to 7.0 min.", "r²SCAN relaxation, 2 runs (30 atoms, 36 k-points, spin-polarised): 10 s (7 steps) and 14 s (6 steps) on 16 vCPUs (AMD EPYC).", "r²SCAN single point with band energies, 2 runs (30 atoms, 144 k-points, spin-polarised): 17 s (bands at 4 k-points) and 88 s (bands at 48 k-points) on 16 vCPUs (AMD EPYC).", "Together these used 2.7 vCPU-hours."]}}